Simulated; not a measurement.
{"formula": "PdSe", "space_group": "P4_2/mmc", "property": "electric field gradients and quadrupole couplings", "method": {"name": "r²SCAN", "program": "dft", "known_error": "In our tests on 74 crystals, 83 quadrupole couplings of various elements lay typically 10% from the measured ones, and within 25% four times in five, though small ones can be far off."}, "notes": ["The gradients are for atoms at rest. Vzz is the tensor's principal value of largest size."], "caution": "The crystal's structure or ground state is in some doubt; see the notes after the results.", "values": {"sites": {"Pd": {"Vzz_1e21_V_per_m2": null}, "Se": {"Vzz_1e21_V_per_m2": 9.46, "asymmetry": 0.0, "Vzz_axis": "along c"}}}, "structure": {"cell": {"a": 3.674, "c": 6.481}, "sites": [["Pd", "2c", 0, 0.5, 0], ["Se", "2e", 0, 0, 0.25]], "relaxed_in": "r²SCAN", "starting_structure": "a calculated one from the Alexandria database"}, "ground_state": {"method": "r²SCAN", "program": "dft", "energy_above_hull_meV_per_atom": 34, "magnetic_order": "none"}, "notes_on_the_results": {"notes": ["In 10²¹ V/m², Vzz comes out as −5.14 (asymmetry 0.11) at Pd. That isn't given as a value, since it's what is left of large parts that cancel, on which our codes have disagreed.", "By Löwdin's projections, Se's p orbital along the axis of Vzz holds 1.38 electrons, and the two across it 1.51 each on average. These counts move charge from anions to cations, so they compare only between sites with like neighbours, and to about 0.03 electron. In our tests an imbalance of under 0.2 electron followed the gradient poorly.", "The remaining notes are on the crystal's structure and ground state.", "The crystal lies 34 meV per atom above another structure of this formula, a measured one (COD 8101145) in space group P4_2/mbc."]}, "run_times": {"this_property": ["r²SCAN single point with electric field gradients (4 atoms, 10,800 k-points): 12 s on 16 vCPUs (AMD EPYC).", "r²SCAN single point with electric field gradients (4 atoms, 4,356 k-points): 18 s on 4 vCPUs (AMD EPYC).", "r²SCAN single point (4 atoms, 2,268 k-points): 18 s on 4 vCPUs (AMD EPYC).", "Together these used 5.6 vCPU-minutes."]}}